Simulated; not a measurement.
{"material": "amorphous SiO₂/largely crystalline HfO₂ with an oxide layer of 75% Sr and 25% La", "family": "dipole layers between amorphous silica and largely crystalline hafnia", "design": {"dopant": "La", "codopant": "Sr", "share": 75}, "added_cations_1e14_per_cm2": {"La": 1.81, "Sr": 5.44}, "method": "Learned potentials made this structure. NEP89 quenched the two films, and PET-MAD relaxed them, and then, with every mass set to 25 u, melted the middle of the stack at 5000 K, held it at 3200 K for 4.5 ps, cooled it to 1400 K in 9 ps and then to 100 K, and relaxed it. r²SCAN at 500 eV (PAW, Γ point, dipole correction) then relaxed it for up to 12 steps, towards 0.12 eV/Å. Atoms tagged 0 stayed where the potentials put them, and those tagged 2 moved as one body. The undoped stacks' and crystalline oxides' values were calculated beforehand in the DFT code, with the same PAW files. A threshold shift is the vacuum step of a blank, which is the same stack with a layer of HfO₂, less this stack's.", "check_against_measurements": "This method missed its check: for six elements, differences between mean shifts were 0.32 V off, where 0.25 was allowed and predicting no change gives 0.44. That supports a large change's direction, and not its size. The other quantities are unchecked. Measured with Sr alone, in other stacks: the most negative of five caps of unknown dose (Kirsch et al., Applied Physics Letters, 2008), whose shifts were 0.25 to 0.6 V in size (Sivasubramani et al., VLSI Symposium 2007).", "limits": "There is no silicon channel, gate metal or fixed charge, and the layer was put at the interface by hand. The potentials have no explicit long-range electrostatics. PET-MAD's energies favour large dipoles more than r²SCAN's do, so it probably exaggerates differences between layers. The slab's free faces can set its gap. The melt's height is fixed by an assumed volume for each oxide, which the added thickness mostly repeats.", "note": "This is one small glass. Its step scatters from glass to glass by 0.6 to 1.2 V, depending on the layer, so only the mean of many is a prediction. A state's shares are as the DFT code divides it among the atoms, and another division would give other shares.", "zero_of_the_shifts": "The blank only adds HfO₂ to HfO₂, which should shift nothing, yet its vacuum step lies 0.26 ± 0.05 V from that of the stack with no layer, for an unknown cause. So the zero of these shifts is unsure by about that much, and those from the blank were mostly more negative than the measured ones.", "threshold_shift_of_all_cells_V": {"mean": -1.017, "standard_error": 0.077, "cells": 128, "mean_from_the_stack_with_no_layer": -0.752}, "r2SCAN": {"vacuum_step_hafnia_less_silica_eV": -0.548, "slab_gap_eV": 4.182, "highest_filled_state_shares": {"O": 0.95, "Si": 0.04, "Hf": 0.0, "La": 0.0, "Sr": 0.01}, "lowest_empty_state_shares": {"O": 0.64, "Si": 0.24, "Hf": 0.03, "La": 0.01, "Sr": 0.08}, "threshold_shift_V": -0.225, "largest_force_left_eV_per_angstrom": 0.118, "dopants": {"La": {"effective_coordination_number": 5.16, "oxygen_bond_angstrom": 2.429, "share_of_its_oxygens_on_Si": 0.7, "share_of_its_oxygens_on_Hf": 0.4}, "Sr": {"effective_coordination_number": 4.65, "oxygen_bond_angstrom": 2.495, "share_of_its_oxygens_on_Si": 0.67, "share_of_its_oxygens_on_Hf": 0.41}}, "Si_O_Si_bridges": 40, "oxygens_on_one_Si": 16, "O_O_bonds": 0}, "structure_from_the_learned_potentials": {"cell_angstrom": [10.5, 10.5, 29.0], "elements": "O O O O O O Si O O O O Si O Si O O O O O O Si Si O O O Si O O Si Si O O Si O O O Si Si O O O Si O Si O Si O O O O O Si Si Si O O Si Si O Si O Si O Si O O O Si O O O Si O O O Hf O O O Hf Hf Hf O O O Hf Hf O O O O O O O O O O O Hf O O Hf O Hf O Hf O O Hf Hf O O Hf O O Hf Hf Hf O O O O O Hf Hf Hf O O O O O O Hf O O O Hf Hf O O Hf Hf O O O La O O Sr O O O O O Sr Sr O Sr Sr Sr La", "tags": "10001101011011010100010001101011110100110100101110011000110110110010001012112222121121221212222111111221211221212112211222212111121221121112221211111111111111111", "positions_angstrom": [[1.095, 0.05, 15.301], [0.661, 9.747, 8.019], [6.392, 0.08, 5.754], [7.056, 6.276, 7.644], [9.969, 0.978, 13.254], [6.709, 3.954, 9.323], [3.548, 4.322, 8.266], [10.395, 0.06, 10.405], [1.014, 5.761, 5.396], [3.145, 1.104, 11.218], [6.262, 7.957, 13.139], [2.032, 4.522, 5.695], [4.794, 2.764, 12.469], [6.363, 9.811, 9.77], [0.21, 8.219, 5.901], [8.675, 2.208, 9.35], [8.786, 9.761, 6.744], [3.393, 5.281, 9.57], [6.623, 9.384, 8.168], [3.448, 2.837, 8.913], [7.683, 5.137, 8.575], [5.694, 2.997, 13.844], [4.848, 4.446, 7.297], [6.923, 8.059, 5.819], [3.56, 4.6, 5.043], [0.613, 9.379, 9.676], [7.191, 6.005, 11.646], [0.083, 6.417, 7.808], [3.289, 10.273, 10.343], [8.781, 2.547, 7.768], [7.15, 8.756, 10.754], [2.35, 6.216, 11.844], [3.228, 2.383, 12.223], [0.729, 5.204, 10.091], [0.452, 0.403, 5.641], [7.562, 3.11, 11.538], [10.4, 6.648, 6.198], [6.131, 1.59, 6.322], [8.752, 5.831, 9.583], [8.865, 7.923, 12.673], [1.228, 3.154, 5.246], [10.288, 6.35, 9.373], [7.602, 1.926, 6.881], [0.953, 1.858, 6.207], [2.142, 9.129, 10.418], [5.069, 4.354, 5.69], [0.005, 7.847, 9.927], [4.799, 9.591, 10.306], [9.253, 4.617, 12.779], [2.431, 1.623, 6.817], [10.278, 2.245, 7.261], [2.246, 6.23, 15.746], [7.224, 2.537, 10.07], [3.51, 1.493, 8.009], [5.62, 2.829, 5.37], [5.017, 1.381, 7.475], [7.428, 7.613, 12.071], [7.733, 4.596, 12.347], [8.871, 6.285, 5.711], [2.248, 5.085, 10.762], [2.353, 3.56, 11.398], [7.275, 6.494, 6.052], [4.778, 3.492, 15.063], [10.338, 0.993, 14.802], [2.263, 4.556, 7.307], [8.531, 4.134, 7.637], [6.586, 0.986, 10.053], [10.399, 9.663, 6.574], [6.222, 5.468, 5.298], [3.064, 0.186, 8.818], [8.996, 0.463, 15.574], [7.186, 9.444, 6.633], [0.76, 6.068, 16.401], [3.978, 10.367, 23.944], [5.804, 6.803, 18.202], [9.158, 8.224, 19.767], [9.215, 2.72, 21.943], [7.475, 7.927, 23.899], [7.481, 10.37, 23.947], [5.726, 3.968, 23.527], [4.127, 0.491, 18.045], [7.477, 1.309, 22.422], [2.153, 5.227, 14.481], [7.44, 1.531, 20.341], [3.976, 2.674, 23.894], [2.841, 9.687, 14.856], [3.981, 6.554, 22.421], [9.228, 0.19, 22.133], [7.452, 9.314, 20.298], [3.975, 5.117, 23.952], [5.611, 9.597, 18.55], [2.221, 2.714, 21.942], [0.481, 5.114, 23.957], [9.223, 7.968, 21.941], [5.73, 0.191, 22.13], [2.599, 7.754, 15.303], [3.95, 4.106, 20.156], [7.445, 6.769, 20.271], [2.372, 2.772, 19.757], [8.804, 9.482, 18.187], [5.891, 1.646, 18.168], [5.73, 9.219, 23.519], [5.724, 2.717, 21.939], [5.672, 2.976, 19.754], [7.476, 5.119, 23.956], [9.116, 2.797, 19.796], [7.623, 4.91, 16.572], [0.471, 2.672, 23.897], [9.225, 3.969, 23.531], [5.866, 8.035, 19.816], [5.729, 5.438, 22.137], [4.031, 1.521, 20.176], [7.478, 6.557, 22.427], [4.029, 7.035, 20.242], [7.441, 4.035, 19.915], [2.232, 9.216, 23.52], [0.482, 6.551, 22.424], [7.367, 0.19, 18.788], [2.21, 6.979, 18.395], [2.237, 7.963, 21.935], [7.47, 2.676, 23.9], [3.985, 7.925, 23.892], [9.229, 5.442, 22.144], [2.048, 8.259, 19.87], [3.978, 1.305, 22.419], [0.421, 5.812, 18.36], [0.415, 6.743, 20.272], [0.364, 9.301, 19.836], [0.496, 1.936, 20.139], [0.486, 7.922, 23.891], [0.089, 2.48, 15.482], [2.229, 5.436, 22.134], [9.229, 9.22, 23.524], [2.598, 1.902, 17.918], [9.104, 6.807, 18.291], [0.479, 10.363, 23.95], [7.459, 5.479, 18.461], [3.865, 5.573, 18.681], [9.635, 4.259, 18.57], [2.226, 0.188, 22.131], [0.477, 1.304, 22.424], [2.227, 3.968, 23.527], [3.419, 9.54, 13.086], [5.73, 7.966, 21.935], [8.766, 1.69, 18.159], [2.484, 3.166, 15.618], [5.516, 4.371, 18.264], [4.026, 0.142, 16.1], [0.354, 0.257, 17.854], [6.741, 1.847, 14.243], [6.636, 4.374, 13.564], [1.962, 4.436, 18.684], [2.837, 9.706, 18.814], [2.468, 2.082, 13.585], [4.166, 7.7, 11.938], [10.462, 2.194, 11.36], [3.49, 5.571, 16.62], [0.254, 6.41, 13.192], [5.696, 5.812, 15.501], [7.839, 10.226, 13.547], [8.233, 2.757, 16.044]]}, "structure_after_r2SCAN": {"cell_angstrom": [10.5, 10.5, 29.0], "elements": "O O O O O O Si O O O O Si O Si O O O O O O Si Si O O O Si O O Si Si O O Si O O O Si Si O O O Si O Si O Si O O O O O Si Si Si O O Si Si O Si O Si O Si O O O Si O O O Si O O O Hf O O O Hf Hf Hf O O O Hf Hf O O O O O O O O O O O Hf O O Hf O Hf O Hf O O Hf Hf O O Hf O O Hf Hf Hf O O O O O Hf Hf Hf O O O O O O Hf O O O Hf Hf O O Hf Hf O O O La O O Sr O O O O O Sr Sr O Sr Sr Sr La", "tags": "10001101011011010100010001101011110100110100101110011000110110110010001012112222121121221212222111111221211221212112211222212111121221121112221211111111111111111", "positions_angstrom": [[0.76, 0.045, 15.153], [0.661, 9.747, 8.019], [6.392, 0.08, 5.754], [7.056, 6.276, 7.644], [9.57, 1.045, 13.233], [6.684, 3.975, 9.294], [3.548, 4.322, 8.266], [10.472, 0.126, 10.396], [1.014, 5.761, 5.396], [3.096, 1.127, 11.182], [6.151, 8.019, 13.131], [2.032, 4.522, 5.695], [4.654, 2.803, 12.46], [6.339, 9.841, 9.765], [0.21, 8.219, 5.901], [8.649, 2.236, 9.36], [8.786, 9.761, 6.744], [3.371, 5.289, 9.562], [6.623, 9.384, 8.168], [3.448, 2.837, 8.913], [7.683, 5.137, 8.575], [5.486, 3.132, 13.847], [4.848, 4.446, 7.297], [6.923, 8.059, 5.819], [3.56, 4.6, 5.043], [0.616, 9.401, 9.674], [7.122, 6.078, 11.632], [0.083, 6.417, 7.808], [3.264, 10.284, 10.346], [8.781, 2.547, 7.768], [7.105, 8.783, 10.745], [2.357, 6.2, 11.865], [3.104, 2.391, 12.191], [0.704, 5.269, 10.105], [0.452, 0.403, 5.641], [7.464, 3.176, 11.531], [10.4, 6.648, 6.198], [6.131, 1.59, 6.322], [8.739, 5.843, 9.584], [8.754, 8.029, 12.713], [1.228, 3.154, 5.246], [10.262, 6.387, 9.368], [7.602, 1.926, 6.881], [0.953, 1.858, 6.207], [2.141, 9.108, 10.399], [5.069, 4.354, 5.69], [-0.048, 7.889, 9.924], [4.781, 9.623, 10.311], [9.112, 4.666, 12.845], [2.431, 1.623, 6.817], [10.278, 2.245, 7.261], [1.86, 6.375, 15.71], [7.187, 2.571, 10.065], [3.51, 1.493, 8.009], [5.62, 2.829, 5.37], [5.017, 1.381, 7.475], [7.345, 7.686, 12.084], [7.609, 4.661, 12.356], [8.871, 6.285, 5.711], [2.223, 5.102, 10.755], [2.266, 3.566, 11.344], [7.275, 6.494, 6.052], [4.484, 3.714, 14.956], [10.036, 1.056, 14.756], [2.263, 4.556, 7.307], [8.531, 4.134, 7.637], [6.547, 1.021, 10.03], [10.399, 9.663, 6.574], [6.222, 5.468, 5.298], [3.064, 0.186, 8.818], [8.733, 0.621, 15.628], [7.186, 9.444, 6.633], [0.361, 6.363, 16.347], [3.519, 10.668, 23.899], [5.386, 7.076, 18.137], [8.699, 8.502, 19.715], [8.755, 3.021, 21.898], [7.015, 8.228, 23.854], [7.021, 10.67, 23.902], [5.266, 4.269, 23.482], [3.676, 0.747, 18.025], [7.018, 1.61, 22.376], [1.733, 5.311, 14.497], [6.994, 1.809, 20.29], [3.517, 2.975, 23.849], [2.566, 9.803, 14.78], [3.521, 6.855, 22.376], [8.768, 0.491, 22.088], [6.988, 9.594, 20.249], [3.516, 5.418, 23.907], [5.153, 9.854, 18.497], [1.761, 3.015, 21.896], [0.022, 5.415, 23.911], [8.763, 8.269, 21.896], [5.27, 0.492, 22.084], [2.352, 7.847, 15.199], [3.499, 4.367, 20.125], [6.994, 7.045, 20.224], [1.913, 3.041, 19.72], [8.334, 9.751, 18.14], [5.413, 1.912, 18.152], [5.271, 9.52, 23.474], [5.264, 3.018, 21.893], [5.228, 3.247, 19.718], [7.016, 5.42, 23.911], [8.671, 3.065, 19.739], [7.211, 5.106, 16.552], [0.012, 2.973, 23.852], [8.765, 4.27, 23.486], [5.414, 8.296, 19.758], [5.27, 5.739, 22.092], [3.57, 1.79, 20.142], [7.018, 6.858, 22.381], [3.58, 7.31, 20.196], [7.006, 4.303, 19.875], [1.772, 9.517, 23.474], [0.022, 6.852, 22.379], [6.9, 0.461, 18.743], [1.783, 7.256, 18.336], [1.777, 8.264, 21.889], [7.011, 2.976, 23.854], [3.525, 8.226, 23.847], [8.77, 5.742, 22.099], [1.594, 8.52, 19.826], [3.518, 1.606, 22.374], [-0.019, 6.101, 18.299], [-0.031, 7.024, 20.215], [-0.092, 9.564, 19.768], [0.043, 2.204, 20.096], [0.027, 8.223, 23.846], [-0.102, 2.534, 15.41], [1.77, 5.737, 22.089], [8.769, 9.521, 23.479], [2.177, 2.191, 17.867], [8.66, 7.077, 18.242], [0.02, 10.664, 23.905], [7.03, 5.735, 18.431], [3.402, 5.822, 18.672], [9.204, 4.526, 18.516], [1.766, 0.489, 22.085], [0.017, 1.605, 22.379], [1.768, 4.268, 23.482], [3.349, 9.641, 13.081], [5.271, 8.267, 21.889], [8.316, 1.967, 18.097], [2.23, 3.251, 15.555], [5.078, 4.652, 18.25], [3.583, 0.393, 16.07], [-0.091, 0.489, 17.781], [6.484, 1.989, 14.361], [6.464, 4.464, 13.535], [1.485, 4.724, 18.711], [2.376, 9.983, 18.792], [2.257, 2.077, 13.501], [4.075, 7.762, 11.949], [10.381, 2.214, 11.445], [3.063, 5.699, 16.616], [0.114, 6.518, 13.036], [5.293, 5.976, 15.498], [7.485, 10.293, 13.711], [8.068, 3.053, 15.96]]}, "run_times": ["melt and quench of 2 cells with the learned potential PET-MAD, 64 runs (161 atoms): 2,054 to 5,359 s each on 4 vCPUs (AMD EPYC, Intel Xeon).", "r²SCAN relaxation, 128 runs (161 atoms): 134 to 1,491 s each on 16 vCPUs (AMD EPYC, Intel Xeon).", "HSE06 single point, 4 runs (161 atoms): 350 to 534 s each on 16 vCPUs (AMD EPYC)."]}